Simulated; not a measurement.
{"formula": "La6GeSi2Br3", "space_group": "C2/m", "property": "orbital make-up of the electronic states", "method": {"name": "r²SCAN+rVV10, with Löwdin's projections of the states", "program": "our DFT code", "known_error": "In our tests on 61 crystals, our DFT code and VASP agreed within 0.05 eV on a centre and 1 point on a share nine times in ten, but another choice of orbitals often changes a share by 10 to 60% of itself, and typically moves a centre by 0.1 eV, or by 0.3 for an early metal's d and 0.7 for a metal's p."}, "notes": ["Our DFT code projects the states on free atoms' orbitals, made orthogonal by Löwdin's method, and our own script averages over energy, so counts and shares are approximate.", "A shell's centre is the mean energy of the middle 80% of its filled states, over all its element's atoms, and its marks are the means around their 10% and 90% points. Its count includes its share of the bonds, so a formally empty shell has one too.", "Energies are from the Fermi level, and states are counted down to −12 eV, or −17 for La 5d, Ge 4s, Ge 4p, Si 3p and Br 4p. A shell may have gaps between its marks, so its centre is a mean and needn't be a level. Weight in a distant band can pull a mark far out, and the centre too.", "Densities of states are of both spins, and are converged to about 5%, except beside narrow peaks and in dips. Those at the Fermi level are averaged over about 0.1 eV, so beside a steep edge they take in its tail.", "The rest of the states lies in shells that aren't named, such as most elements' outer s, or in no orbital, as between the atoms. Most metals' empty p shells aren't projected on, so their neighbours' counts and shares take in part of that weight.", "The d shell of La is wide enough to take in part of the neighbours' states, so its weight in the filled states and at the Fermi level can be too high.", "The f shell of La is empty in the free atom, so its count is mixed in from other states, and its weight in the filled states and at the Fermi level depends much on the projection.", "These states are calculated without spin–orbit coupling, which would split Br 4p."], "structure": {"cell": {"a": 19.276, "b": 4.387, "c": 8.85, "beta": 104.06}, "sites": [["La", "4i", 0.1611, 0, 0.1025], ["La", "4i", 0.1735, 0, 0.567], ["La", "4i", 0.4925, 0, 0.7644], ["Ge", "2a", 0, 0, 0], ["Si", "4i", 0.3334, 0, 0.6664], ["Br", "2c", 0, 0, 0.5], ["Br", "4i", 0.3339, 0, 0.1662]], "relaxed_in": "r²SCAN+rVV10", "starting_structure": "a calculated one from the Alexandria database"}, "values": {"filled_shells": {"La 5d": {"electrons_per_atom": 2.1, "centre_eV": -2.2, "lower_mark_eV": -6.6, "upper_mark_eV": -0.3}, "La 4f": {"electrons_per_atom": 0.1, "centre_eV": -1.82, "lower_mark_eV": -6.2, "upper_mark_eV": -0.2}, "Ge 4s": {"electrons_per_atom": 1.3, "centre_eV": -7.75, "lower_mark_eV": -7.9, "upper_mark_eV": -7.0}, "Ge 4p": {"electrons_per_atom": 3.0, "centre_eV": -1.53, "lower_mark_eV": -2.1, "upper_mark_eV": -1.1}, "Si 3p": {"electrons_per_atom": 3.0, "centre_eV": -1.53, "lower_mark_eV": -2.1, "upper_mark_eV": -1.1}, "Br 4p": {"electrons_per_atom": 5.2, "centre_eV": -6.14, "lower_mark_eV": -6.6, "upper_mark_eV": -5.9}}, "states_at_the_fermi_level_per_eV_per_atom": 0.45, "mean_states_per_eV_per_atom_in_ranges_from_the_fermi_level": {"−1.5 to 0 eV": 0.66, "−0.3 to 0 eV": 0.42, "0 to 0.3 eV": 0.45, "0 to 1.5 eV": 0.76}, "shares_at_the_fermi_level_percent": {"La 5d": 78, "La 4f": 9, "Si 3p": 3, "Br 4p": 2, "Ge 4p": 2, "the rest": 5}, "states_at_the_fermi_level_per_eV_per_atom_of_its_element": {"La 5d": 0.71, "La 4f": 0.081, "Ge 4s": 0.001, "Ge 4p": 0.11, "Si 3p": 0.088, "Br 4p": 0.043}}, "ground_state": {"method": "r²SCAN+rVV10", "program": "our DFT code", "energy_above_hull_meV_per_atom": 0, "magnetic_order": "none"}, "notes_on_the_results": {"notes": ["Within 1.5 eV of the Fermi level the density of states, per eV and atom and averaged over about 0.1 eV, is highest (2.23) at −1.25 eV. It stays above half of that from −1.63 to −1.12 eV, which reaches beyond those 1.5 eV. Within 1.5 eV of the Fermi level it is lowest (0.093) at −0.90 eV."]}, "run_times": {"this_property": ["Our DFT code, r²SCAN+rVV10 single point with density of states (12 atoms, 256 k-points, 1,800-point k-mesh for the density of states): 2.4 min on 16 vCPUs (Intel Xeon)."]}}